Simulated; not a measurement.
{"formula": "LaCo2B6", "space_group": "Immm", "property": "electric field gradients and quadrupole couplings", "method": {"name": "r²SCAN", "program": "dft", "known_error": "In our tests on 74 crystals, 83 quadrupole couplings of various elements lay typically 10% from the measured ones, and within 25% four times in five, though small ones can be far off."}, "notes": ["The gradients are for atoms at rest. Vzz is the tensor's principal value of largest size. A coupling is the size of eQVzz/h, for the isotope's tabulated quadrupole moment Q (Stone, IAEA, INDC(NDS)-0833, 2021). A site's number counts its element's sites in the structure's order.", "The remaining notes are on the crystal's structure and ground state.", "r²SCAN puts the magnetic metals Cr, Fe and Co too low in energy beside many of their compounds, so one that has been made can seem unstable, most of all where that element is among its competing phases."], "caution": "Some of these results are doubtful; see the notes after them.", "values": {"sites": {"La": {"Vzz_1e21_V_per_m2": 15.7, "asymmetry": 0.2, "isotope": "139La", "quadrupole_coupling_size_MHz": 78.4, "highest_NQR_line_MHz": 16.7}, "Co": {"Vzz_1e21_V_per_m2": -1.1, "asymmetry": 0.08, "isotope": "59Co", "quadrupole_coupling_size_MHz": 11.2, "highest_NQR_line_MHz": 2.4}, "B1": {"Vzz_1e21_V_per_m2": 1.25, "asymmetry": 0.18, "Vzz_axis": "along a", "isotope": "11B", "quadrupole_coupling_size_MHz": 1.22, "highest_NQR_line_MHz": 0.615}, "B2": {"Vzz_1e21_V_per_m2": 0.78, "asymmetry": 0.73, "Vzz_axis": "at 84° to its shortest bond (to B)", "isotope": "11B", "quadrupole_coupling_size_MHz": 0.761, "highest_NQR_line_MHz": 0.413}}}, "structure": {"cell": {"a": 3.166, "b": 6.365, "c": 8.263}, "sites": [["La", "2a", 0, 0, 0], ["Co", "4j", 0.5, 0, 0.3387], ["B", "4h", 0, 0.1378, 0.5], ["B", "8l", 0, 0.2307, 0.3035]], "relaxed_in": "r²SCAN", "starting_structure": "a calculated one from the Alexandria database"}, "ground_state": {"method": "r²SCAN", "program": "dft", "energy_above_hull_meV_per_atom": 113, "magnetic_order": "none"}, "notes_on_the_results": {"notes": ["By Löwdin's projections, B1's p orbital along the axis of Vzz holds 0.82 electrons, and the two across it 0.90 each on average; B2's p orbital along the axis of Vzz holds 0.80 electrons, and the two across it 0.88 each on average. These counts move charge from anions to cations, so they compare only between sites with like neighbours, and to about 0.03 electron. In our tests an imbalance of under 0.2 electron followed the gradient poorly.", "At La and Co, a coarser mesh of k-points may change the gradient by up to a quarter, or by 0.04 × 10²¹ V/m² where it is small."]}, "run_times": {"this_property": ["r²SCAN single point with electric field gradients, 2 runs (9 atoms): 13 s (2,304 k-points) and 18 s (5,120 k-points) on 16 vCPUs (Intel Xeon).", "r²SCAN single point (9 atoms, 1,152 k-points): 16 s on 4 vCPUs (AMD EPYC).", "Together these used 9.3 vCPU-minutes."]}}